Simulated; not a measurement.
{"material": "amorphous Ge₃₉Se₆₁", "nominal_atomic_percent": {"Ge": 39.0, "Se": 61.0}, "how_its_cells_were_made": "A learned potential (a NEP) cooled 6 melts of about 100 atoms (starting temperature 1200 K) at 0.7 K/ps, under 0.3 GPa, and another, PET-MAD, annealed them. VASP, in r²SCAN+rVV10 without spin, then relaxed each glass's atoms and volume at 0 K. The melts were cooled under a load, which was chosen to bring six trial glasses near their measured densities. So fast a quench leaves more disorder than a real glass has, and the composition may really crystallise or unmix.", "cell": "Number 3 of 6. One cell's values scatter about the glass's.", "atoms_in_the_cell": {"Ge": 39, "Se": 61}, "structure": {"method": "A learned potential's quench, last relaxed in r²SCAN+rVV10 by our DFT code.", "cubic_cell_side_angstrom": 14.064, "positions_angstrom": {"Ge": [[13.06, 13.41, 11.16], [9.65, 0.84, 11.62], [13.52, 0.3, 4.39], [5.68, 8.11, 5.63], [12.36, 4.66, 7.44], [13.03, 6.54, 0.57], [4.35, 6.15, 12.34], [0.62, 1.85, 2.02], [9.16, 13.69, 2.89], [3.87, 5.03, 6.09], [0.56, 10.42, 10.36], [2.76, 9.63, 4.35], [13.36, 10.61, 3.17], [9.31, 12.15, 10.32], [10.85, 8.22, 2.02], [9.41, 2.15, 5.72], [8.18, 11.02, 8.26], [7.87, 7.37, 13.53], [13.14, 7.44, 9.3], [4.05, 8.88, 13.82], [7.63, 2.78, 2.19], [3.52, 11.54, 1.39], [7.04, 3.6, 12.82], [10.62, 8.76, 6.85], [1.1, 4.61, 13.46], [0.6, 3.9, 8.15], [4.32, 11.28, 7.21], [9.48, 8.97, 11.31], [6.19, 2.53, 7.58], [2.92, 12.51, 12.2], [4.4, 13.82, 9.08], [0.5, 7.18, 6.12], [8.97, 10.69, 3.99], [7.37, 5.07, 5.5], [8.68, 11.16, 13.89], [5.98, 0.3, 0.56], [0.5, 3.14, 5.03], [0.44, 12.27, 7.62], [0.37, 0.95, 9.91]], "Se": [[2.04, 9.92, 0.48], [8.65, 8.87, 1.48], [1.27, 6.26, 1.1], [10.25, 0.17, 9.45], [3.91, 13.6, 6.76], [10.02, 11.23, 6.59], [2.5, 9.85, 6.72], [7.92, 7.36, 5.24], [11.5, 9.12, 4.1], [4.6, 6.72, 0.58], [7.34, 9.57, 12.17], [13.39, 12.05, 5.33], [12.98, 9.18, 7.67], [10.02, 6.96, 12.32], [7.56, 4.49, 7.78], [4.42, 8.08, 3.64], [13.29, 3.49, 2.92], [2.76, 0.59, 10.75], [2.16, 1.6, 3.84], [0.79, 8.62, 3.63], [12.94, 5.09, 12.77], [5.61, 1.75, 2.63], [10.93, 2.68, 7.44], [10.56, 0.39, 4.68], [9.18, 1.31, 1.17], [11.23, 5.9, 1.99], [13.86, 3.14, 10.4], [0.21, 0.67, 7.6], [7.88, 13.32, 11.98], [5.31, 2.09, 12.98], [4.62, 6.91, 7.38], [6.26, 1.17, 9.55], [5.54, 10.53, 0.66], [3.84, 3.14, 7.53], [12.6, 11.73, 9.48], [4.73, 11.5, 9.56], [9.14, 3.16, 11.73], [12.45, 5.91, 5.45], [1.55, 2.33, 13.95], [7.23, 12.64, 3.58], [6.38, 5.39, 11.34], [11.63, 0.25, 12.88], [7.28, 1.12, 5.98], [11.29, 5.99, 9.17], [1.08, 6.27, 8.68], [0.44, 12.01, 12.51], [9.04, 3.94, 4.07], [3.05, 11.89, 3.67], [10.68, 10.86, 12.18], [13.58, 13.82, 1.98], [7.53, 4.73, 0.85], [3.31, 13.72, 0.44], [6.22, 10.39, 6.06], [2.67, 4.67, 11.64], [10.5, 11.88, 2.3], [13.44, 8.51, 11.37], [5.4, 4.58, 4.35], [3.88, 8.36, 11.52], [12.55, 8.9, 0.5], [1.96, 5.34, 4.78], [8.97, 8.71, 9.0]]}}, "density": {"method": "The volume that VASP's r²SCAN+rVV10 gave after the learned potential's quench.", "known_error": "It was about 4% under the measured density in 32 chalcogenide glasses and films.", "g_per_cm3": 4.57}, "thermal_conductivity": {"method": "Calculated by the harmonic theory of Allen and Feldman, in r²SCAN+rVV10 without spin, by our plane-wave PAW DFT code. That relaxed the cell's atoms again at its volume, to 0.003 eV/Å, and found its force constants by perturbation theory, at 300 eV and Γ. They were interpolated to 4×4×4 wavevectors, with the long-ranged forces of the Born charges. A mode's diffusivity sums its couplings to the others by the heat flux, and we gave that sum's delta function a Gaussian's standard deviation of 0.41 meV, which is four spacings of the lower half of the modes. The modes have Bose–Einstein statistics, and the structure is frozen at every temperature. Anharmonicity, the long free paths of sound waves, any electrons' heat and a film's interfaces are left out.", "known_error": "It usually reads low, and it failed its check on changes. For about 35 chalcogenide glasses and films at room temperature, it gave a median of about 0.75 of the measured value, and 0.6 to 1.15 for eight in ten. Most bulk selenides read about 0.7, as did Ge₂Sb₂Te₅, the best-measured film, while one laboratory's films and two Te-rich glasses mostly read high. It followed the changes among bulk Ge–Ga–Se glasses, but among like tellurides it did worse than assuming none. Other temperatures are unchecked, and many such glasses soften or crystallise below 600 K.", "at_300_k_w_per_m_k": 0.183, "along_x_y_and_z_at_300_k_w_per_m_k": [0.165, 0.223, 0.161], "by_temperature_w_per_m_k": {"100 K": 0.161, "150 K": 0.173, "200 K": 0.179, "250 K": 0.181, "300 K": 0.183, "400 K": 0.185, "500 K": 0.186, "600 K": 0.186}}, "dielectric_response": {"method": "Perturbation theory in r²SCAN+rVV10 by our DFT code, on one shifted k-point, with the ions' part from the harmonic modes at Γ. One soft mode can dominate that part in a cell.", "known_error": "These weren't checked against measurements, and defect levels in a quenched cell's gap can inflate them. In 99 chalcogenide cells the electronic constant was a median 6% above that of a method in VASP, and the static one 9%. In this cell, the program warned that the k-points may be too few for this response.", "electronic_dielectric_constant": 8.47, "static_dielectric_constant": 15.9, "mean_born_charges_e": {"Ge": 2.39, "Se": -1.53}}, "run_times": ["r²SCAN+rVV10 relaxation, perturbation theory with a field and Allen–Feldman sums in our DFT code (100 atoms): 964 s on 16 vCPUs (AMD EPYC)."]}